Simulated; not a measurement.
{"series": "A free film of a compound in the phase α-PbO₂-type (Pbcn) with (100) faces, 6 layers of cations thick, at its crystal's own lattice, with 1 × (HF taken up) on each face of the cell", "what_changes": "the compound", "about": "These values are gathered from the members' own records, and the series may have further members that aren't given here. A pair of members is compared in the methods that have both. The methods disagree on it if two put it in opposite orders, each by more than any stated margin, and it's otherwise too close to tell if one is within that margin. Signs are counted likewise. A percentage is null where the mean size is within the margin. Agreement between methods doesn't show that they're right.", "quantities": [{"quantity": "the mean surface energy of its two faces, against free HF at 0 K, in J/m²", "methods_and_checks": ["Single points, in VASP unless another code is named, on r²SCAN+rVV10 structures that the learned potential PET-MAD searched, at 0 K with static nuclei. One-shot HSE06 is HSE06's energy and levels on r²SCAN+rVV10's orbitals, without self-consistency. It hasn't been checked against measurements. A search with twice the effort, from another seed, found a lower form, by over 0.02 J/m², in 3 of 34 films with an ending or moved ions that keep their phase. The largest gain was 0.09 J/m², or 8% of their mean surface energy. The records give the forms so found, but a film with no such start may have missed as much."], "members": [{"member": "TiO2", "note": "It was cut through a plane of cations, which left at least one face grooved or stepped, with its outer plane only partly filled. Its layers here are equal groups of cations in order of their heights as cut, and one may span two planes. It lies on another cut of the crystal than the one that breaks the fewest bonds, on which it ended higher or left its phase. Like films may lie on either cut, and a difference between them can be mainly due to that. The bare film that its change counts from lies on another cut of the crystal, so that change includes rearranging the film from one cut to the other.", "r²SCAN+rVV10": 0.274, "r²SCAN": 0.084, "PBEsol": 0.036, "LDA": 0.112, "one-shot HSE06": -0.025}, {"member": "GeO2", "note": "It was cut through a plane of cations, which left at least one face grooved or stepped, with its outer plane only partly filled. Its layers here are equal groups of cations in order of their heights as cut, and one may span two planes. It lies on another cut of the crystal than the one that breaks the fewest bonds, on which it ended higher or left its phase. Like films may lie on either cut, and a difference between them can be mainly due to that. The bare film that its change counts from lies on another cut of the crystal, so that change includes rearranging the film from one cut to the other.", "r²SCAN+rVV10": 0.165, "r²SCAN": -0.052, "PBEsol": -0.101, "LDA": -0.023, "one-shot HSE06": -0.172}], "agreement": {"margin": 0.02, "all methods": {"on_each_member's_sign": {"agree": 0, "disagree": 2}, "on_each_pair's_order": {"agree": 1, "disagree": 0}}, "r²SCAN against r²SCAN+rVV10": {"on_each_member's_sign": {"agree": 1, "disagree": 1}, "on_each_pair's_order": {"agree": 1, "disagree": 0}, "mean_difference": -0.204, "mean_absolute_difference_as_percent_of_the_mean_size": 92.7, "mean_absolute_difference_in_changes_between_members_as_percent_of_their_mean_size": 24.8}, "PBEsol against r²SCAN+rVV10": {"on_each_member's_sign": {"agree": 1, "disagree": 1}, "on_each_pair's_order": {"agree": 1, "disagree": 0}, "mean_difference": -0.252, "mean_absolute_difference_as_percent_of_the_mean_size": 114.8, "mean_absolute_difference_in_changes_between_members_as_percent_of_their_mean_size": 25.7}, "LDA against r²SCAN+rVV10": {"on_each_member's_sign": {"agree": 1, "disagree": 1}, "on_each_pair's_order": {"agree": 1, "disagree": 0}, "mean_difference": -0.175, "mean_absolute_difference_as_percent_of_the_mean_size": 79.7, "mean_absolute_difference_in_changes_between_members_as_percent_of_their_mean_size": 23.9}, "one-shot HSE06 against r²SCAN+rVV10": {"on_each_member's_sign": {"agree": 0, "disagree": 2}, "on_each_pair's_order": {"agree": 1, "disagree": 0}, "mean_difference": -0.318, "mean_absolute_difference_as_percent_of_the_mean_size": 144.9, "mean_absolute_difference_in_changes_between_members_as_percent_of_their_mean_size": 34.9}}}, {"quantity": "the film's energy over the compound's usual crystal, against free HF at 0 K, in meV per cation", "methods_and_checks": ["Single points, in VASP unless another code is named, on r²SCAN+rVV10 structures that the learned potential PET-MAD searched, at 0 K with static nuclei. One-shot HSE06 is HSE06's energy and levels on r²SCAN+rVV10's orbitals, without self-consistency. It hasn't been checked against measurements. A search with twice the effort, from another seed, found a lower form, by over 0.02 J/m², in 3 of 34 films with an ending or moved ions that keep their phase. The largest gain was 0.09 J/m², or 8% of their mean surface energy. The records give the forms so found, but a film with no such start may have missed as much."], "members": [{"member": "TiO2", "note": "It was cut through a plane of cations, which left at least one face grooved or stepped, with its outer plane only partly filled. Its layers here are equal groups of cations in order of their heights as cut, and one may span two planes. It lies on another cut of the crystal than the one that breaks the fewest bonds, on which it ended higher or left its phase. Like films may lie on either cut, and a difference between them can be mainly due to that. The bare film that its change counts from lies on another cut of the crystal, so that change includes rearranging the film from one cut to the other.", "r²SCAN+rVV10": 49.9, "r²SCAN": 4.1, "PBEsol": -12.9, "LDA": 3.0, "one-shot HSE06": -15.7}, {"member": "GeO2", "note": "It was cut through a plane of cations, which left at least one face grooved or stepped, with its outer plane only partly filled. Its layers here are equal groups of cations in order of their heights as cut, and one may span two planes. It lies on another cut of the crystal than the one that breaks the fewest bonds, on which it ended higher or left its phase. Like films may lie on either cut, and a difference between them can be mainly due to that. The bare film that its change counts from lies on another cut of the crystal, so that change includes rearranging the film from one cut to the other.", "r²SCAN+rVV10": 143.4, "r²SCAN": 95.0, "PBEsol": 71.4, "LDA": 85.4, "one-shot HSE06": 69.6}], "agreement": {"margin": 3.0, "all methods": {"on_each_member's_sign": {"agree": 1, "disagree": 1}, "on_each_pair's_order": {"agree": 1, "disagree": 0}}, "r²SCAN against r²SCAN+rVV10": {"on_each_member's_sign": {"agree": 2, "disagree": 0}, "on_each_pair's_order": {"agree": 1, "disagree": 0}, "mean_difference": -47.1, "mean_absolute_difference_as_percent_of_the_mean_size": 48.7, "mean_absolute_difference_in_changes_between_members_as_percent_of_their_mean_size": 2.8}, "PBEsol against r²SCAN+rVV10": {"on_each_member's_sign": {"agree": 1, "disagree": 1}, "on_each_pair's_order": {"agree": 1, "disagree": 0}, "mean_difference": -67.4, "mean_absolute_difference_as_percent_of_the_mean_size": 69.7, "mean_absolute_difference_in_changes_between_members_as_percent_of_their_mean_size": 9.8}, "LDA against r²SCAN+rVV10": {"on_each_member's_sign": {"agree": 1, "disagree": 0, "too_close_to_tell": 1}, "on_each_pair's_order": {"agree": 1, "disagree": 0}, "mean_difference": -52.5, "mean_absolute_difference_as_percent_of_the_mean_size": 54.3, "mean_absolute_difference_in_changes_between_members_as_percent_of_their_mean_size": 11.9}, "one-shot HSE06 against r²SCAN+rVV10": {"on_each_member's_sign": {"agree": 1, "disagree": 1}, "on_each_pair's_order": {"agree": 1, "disagree": 0}, "mean_difference": -69.7, "mean_absolute_difference_as_percent_of_the_mean_size": 72.1, "mean_absolute_difference_in_changes_between_members_as_percent_of_their_mean_size": 8.8}}}, {"quantity": "the film's gap, in eV", "methods_and_checks": ["Single points, in VASP unless another code is named, on r²SCAN+rVV10 structures that the learned potential PET-MAD searched, at 0 K with static nuclei. One-shot HSE06 is HSE06's energy and levels on r²SCAN+rVV10's orbitals, without self-consistency. The crystals' ionisation energies in HSE06, one-shot or self-consistent, against 9 from photoemission on oxides and GaN: 7% off on average (our mark is 10%), and 3 are too large in size; the changes between them are 71% off (mark 50%), and 24 of 27 go the right way. This missed our marks. A search with twice the effort, from another seed, found a lower form, by over 0.02 J/m², in 3 of 34 films with an ending or moved ions that keep their phase. The largest gain was 0.09 J/m², or 8% of their mean surface energy. The records give the forms so found, but a film with no such start may have missed as much. With hydrogen on the faces, the levels depend on which of several nearly tied arrangements is lowest. In 33 of our first 94 watered films with several forms, those within 0.1 eV of each other differed by over 0.5 eV in the vacuum's step, and by up to 1.9 eV, or 30% of an ionisation energy. One-shot gaps are wider than self-consistent ones by 10% in TiO2, 32% in CeO2, and within 5% of them in our other compounds that had both."], "members": [{"member": "TiO2", "note": "It was cut through a plane of cations, which left at least one face grooved or stepped, with its outer plane only partly filled. Its layers here are equal groups of cations in order of their heights as cut, and one may span two planes. It lies on another cut of the crystal than the one that breaks the fewest bonds, on which it ended higher or left its phase. Like films may lie on either cut, and a difference between them can be mainly due to that. The bare film that its change counts from lies on another cut of the crystal, so that change includes rearranging the film from one cut to the other.", "r²SCAN+rVV10": 3.21, "one-shot HSE06": 4.8}, {"member": "GeO2", "note": "It was cut through a plane of cations, which left at least one face grooved or stepped, with its outer plane only partly filled. Its layers here are equal groups of cations in order of their heights as cut, and one may span two planes. It lies on another cut of the crystal than the one that breaks the fewest bonds, on which it ended higher or left its phase. Like films may lie on either cut, and a difference between them can be mainly due to that. The bare film that its change counts from lies on another cut of the crystal, so that change includes rearranging the film from one cut to the other.", "r²SCAN+rVV10": 3.33, "one-shot HSE06": 4.52}], "agreement": {"margin": 0.05, "one-shot HSE06 against r²SCAN+rVV10": {"on_each_member's_sign": {"agree": 2, "disagree": 0}, "on_each_pair's_order": {"agree": 0, "disagree": 1}, "mean_difference": 1.39, "mean_absolute_difference_as_percent_of_the_mean_size": 42.5, "mean_absolute_difference_in_changes_between_members_as_percent_of_their_mean_size": 333.3}}}, {"quantity": "the crystal's ionisation energy through the film's faces, as their mean, in eV", "methods_and_checks": ["Single points, in VASP unless another code is named, on r²SCAN+rVV10 structures that the learned potential PET-MAD searched, at 0 K with static nuclei. One-shot HSE06 is HSE06's energy and levels on r²SCAN+rVV10's orbitals, without self-consistency. The crystals' ionisation energies in HSE06, one-shot or self-consistent, against 9 from photoemission on oxides and GaN: 7% off on average (our mark is 10%), and 3 are too large in size; the changes between them are 71% off (mark 50%), and 24 of 27 go the right way. This missed our marks. A search with twice the effort, from another seed, found a lower form, by over 0.02 J/m², in 3 of 34 films with an ending or moved ions that keep their phase. The largest gain was 0.09 J/m², or 8% of their mean surface energy. The records give the forms so found, but a film with no such start may have missed as much. With hydrogen on the faces, the levels depend on which of several nearly tied arrangements is lowest. In 33 of our first 94 watered films with several forms, those within 0.1 eV of each other differed by over 0.5 eV in the vacuum's step, and by up to 1.9 eV, or 30% of an ionisation energy. One-shot gaps are wider than self-consistent ones by 10% in TiO2, 32% in CeO2, and within 5% of them in our other compounds that had both."], "members": [{"member": "TiO2", "note": "It was cut through a plane of cations, which left at least one face grooved or stepped, with its outer plane only partly filled. Its layers here are equal groups of cations in order of their heights as cut, and one may span two planes. It lies on another cut of the crystal than the one that breaks the fewest bonds, on which it ended higher or left its phase. Like films may lie on either cut, and a difference between them can be mainly due to that. The bare film that its change counts from lies on another cut of the crystal, so that change includes rearranging the film from one cut to the other.", "r²SCAN+rVV10": 8.66, "one-shot HSE06": 9.33}, {"member": "GeO2", "note": "It was cut through a plane of cations, which left at least one face grooved or stepped, with its outer plane only partly filled. Its layers here are equal groups of cations in order of their heights as cut, and one may span two planes. It lies on another cut of the crystal than the one that breaks the fewest bonds, on which it ended higher or left its phase. Like films may lie on either cut, and a difference between them can be mainly due to that. The bare film that its change counts from lies on another cut of the crystal, so that change includes rearranging the film from one cut to the other.", "r²SCAN+rVV10": 9.07, "one-shot HSE06": 9.91}], "agreement": {"margin": 0.05, "one-shot HSE06 against r²SCAN+rVV10": {"on_each_member's_sign": {"agree": 2, "disagree": 0}, "on_each_pair's_order": {"agree": 1, "disagree": 0}, "mean_difference": 0.755, "mean_absolute_difference_as_percent_of_the_mean_size": 8.5, "mean_absolute_difference_in_changes_between_members_as_percent_of_their_mean_size": 41.5}}}, {"quantity": "the energy of the change from the bare film, against free HF at 0 K, in eV for each (HF taken up)", "methods_and_checks": ["Single points, in VASP unless another code is named, on r²SCAN+rVV10 structures that the learned potential PET-MAD searched, at 0 K with static nuclei. One-shot HSE06 is HSE06's energy and levels on r²SCAN+rVV10's orbitals, without self-consistency. It hasn't been checked against measurements. A search with twice the effort, from another seed, found a lower form, by over 0.02 J/m², in 3 of 34 films with an ending or moved ions that keep their phase. The largest gain was 0.09 J/m², or 8% of their mean surface energy. The records give the forms so found, but a film with no such start may have missed as much."], "members": [{"member": "TiO2", "note": "It was cut through a plane of cations, which left at least one face grooved or stepped, with its outer plane only partly filled. Its layers here are equal groups of cations in order of their heights as cut, and one may span two planes. It lies on another cut of the crystal than the one that breaks the fewest bonds, on which it ended higher or left its phase. Like films may lie on either cut, and a difference between them can be mainly due to that. The bare film that its change counts from lies on another cut of the crystal, so that change includes rearranging the film from one cut to the other.", "r²SCAN+rVV10": -2.432, "r²SCAN": -2.336, "PBEsol": -2.117, "LDA": -2.346, "one-shot HSE06": -2.191}, {"member": "GeO2", "note": "It was cut through a plane of cations, which left at least one face grooved or stepped, with its outer plane only partly filled. Its layers here are equal groups of cations in order of their heights as cut, and one may span two planes. It lies on another cut of the crystal than the one that breaks the fewest bonds, on which it ended higher or left its phase. Like films may lie on either cut, and a difference between them can be mainly due to that. The bare film that its change counts from lies on another cut of the crystal, so that change includes rearranging the film from one cut to the other.", "r²SCAN+rVV10": -3.072, "r²SCAN": -2.959, "PBEsol": -2.749, "LDA": -3.076, "one-shot HSE06": -2.877}], "agreement": {"margin": 0.03, "all methods": {"on_each_member's_sign": {"agree": 2, "disagree": 0}, "on_each_pair's_order": {"agree": 1, "disagree": 0}}, "r²SCAN against r²SCAN+rVV10": {"on_each_member's_sign": {"agree": 2, "disagree": 0}, "on_each_pair's_order": {"agree": 1, "disagree": 0}, "mean_difference": 0.105, "mean_absolute_difference_as_percent_of_the_mean_size": 3.8, "mean_absolute_difference_in_changes_between_members_as_percent_of_their_mean_size": 2.7}, "PBEsol against r²SCAN+rVV10": {"on_each_member's_sign": {"agree": 2, "disagree": 0}, "on_each_pair's_order": {"agree": 1, "disagree": 0}, "mean_difference": 0.319, "mean_absolute_difference_as_percent_of_the_mean_size": 11.6, "mean_absolute_difference_in_changes_between_members_as_percent_of_their_mean_size": 1.3}, "LDA against r²SCAN+rVV10": {"on_each_member's_sign": {"agree": 2, "disagree": 0}, "on_each_pair's_order": {"agree": 1, "disagree": 0}, "mean_difference": 0.041, "mean_absolute_difference_as_percent_of_the_mean_size": 1.6, "mean_absolute_difference_in_changes_between_members_as_percent_of_their_mean_size": 14.1}, "one-shot HSE06 against r²SCAN+rVV10": {"on_each_member's_sign": {"agree": 2, "disagree": 0}, "on_each_pair's_order": {"agree": 1, "disagree": 0}, "mean_difference": 0.218, "mean_absolute_difference_as_percent_of_the_mean_size": 7.9, "mean_absolute_difference_in_changes_between_members_as_percent_of_their_mean_size": 7.2}}}, {"quantity": "the mean surface stress, in N/m", "methods_and_checks": ["Single points, in VASP unless another code is named, on r²SCAN+rVV10 structures that the learned potential PET-MAD searched, at 0 K with static nuclei. One-shot HSE06 is HSE06's energy and levels on r²SCAN+rVV10's orbitals, without self-consistency. It hasn't been checked against measurements. A search with twice the effort, from another seed, found a lower form, by over 0.02 J/m², in 3 of 34 films with an ending or moved ions that keep their phase. The largest gain was 0.09 J/m², or 8% of their mean surface energy. The records give the forms so found, but a film with no such start may have missed as much."], "members": [{"member": "TiO2", "note": "It was cut through a plane of cations, which left at least one face grooved or stepped, with its outer plane only partly filled. Its layers here are equal groups of cations in order of their heights as cut, and one may span two planes. It lies on another cut of the crystal than the one that breaks the fewest bonds, on which it ended higher or left its phase. Like films may lie on either cut, and a difference between them can be mainly due to that. The bare film that its change counts from lies on another cut of the crystal, so that change includes rearranging the film from one cut to the other.", "r²SCAN+rVV10": -1.87}, {"member": "GeO2", "note": "It was cut through a plane of cations, which left at least one face grooved or stepped, with its outer plane only partly filled. Its layers here are equal groups of cations in order of their heights as cut, and one may span two planes. It lies on another cut of the crystal than the one that breaks the fewest bonds, on which it ended higher or left its phase. Like films may lie on either cut, and a difference between them can be mainly due to that. The bare film that its change counts from lies on another cut of the crystal, so that change includes rearranging the film from one cut to the other.", "r²SCAN+rVV10": -2.81}]}]}